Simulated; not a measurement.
{"fragment": "SiBr2Cl", "formula": "SiBr2Cl", "face": "tetragonal WSi₂(112)", "about": "Part of a network of reactions for the thermal atomic layer deposition of WSi2 on itself. The slab was cut from the crystal at rev-vdW-DF2's lattice (a = 3.226, c = 7.858 Å), and is 8.4 Å thick, with its lowest 57% of atoms held and Si outermost. In rev-vdW-DF2 it had the lowest surface energy of 19 endings of 9 low-index faces that aren't polar, each in its smallest cell, at chemical potentials midway between those of the film's equilibria with its two neighbouring solids. In rev-vdW-DF2's tests of this slab with Cl, CO and an adatom, a finer k-mesh than the energies' moved an energy of adsorption by up to 0.005 eV (0.3%), a wider cell (where the site was the same) by 0.04 eV (2.4%), and more held layers by 0.09 eV (5.5%), where the percentages are of those energies' mean size. Its outer atoms shift off their symmetric places, in patterns that lie within 0.02 eV a cell of one another. The film is taken to be this form of the crystal, though it may grow in another, or be amorphous.", "method": "Plane-wave PAW DFT. rev-vdW-DF2 made the structures and vibrations, from starts that learned potentials proposed, and r²SCAN+rVV10, optB88-vdW and RPBE are single points on those structures. optB88-vdW is close kin to rev-vdW-DF2, so their agreement shows little, and RPBE has no dispersion, so it binds large fragments too weakly. A star marks what is adsorbed. Each fragment is alone in its cell on a clean face, where a film that grows is crowded and rough. Energies are electronic, with no zero-point energy unless they say so. The slab is W24Si60, with its lowest 48 atoms held, in a cell of 1.24 nm² by 25 Å, with a dipole correction. Its k-mesh is 2×2 shifted for structures and 3×3 for energies, which are extrapolated from a Gaussian smearing of 0.2 eV. Each energy had a search for lower electronic states. rev-vdW-DF2's also tested for a magnet, and the other methods have spin only where it found one. Free molecules and solids were relaxed in rev-vdW-DF2 too, in cells and meshes of their own, and each method has one cutoff for them and the slab. Atoms count as bonded within 1.22 times the sum of their covalent radii plus 0.1 Å, and hollows of different stacking aren't told apart. Wavenumbers are with the slab held still, so by the reduced mass the stretch of a bond to one of its atoms is too low, by up to about half where that atom is much the lighter.", "search": "The learned potential PET-MAD relaxed 112 starts, which were made by docking it at random sites. It then tried 64 changes to the lowest. Another learned potential relaxed 144 more starts. DFT relaxed 5 of the proposed structures.", "known_errors": ["Against 9 binding energies of H, O and small molecules on Ru, Rh and Ir, derived from measurements, the mean absolute error was 0.33 eV (29% of the mean size) in rev-vdW-DF2, 0.49 (43%) in r²SCAN+rVV10, 0.33 (29%) in optB88-vdW and 0.29 (25%) in RPBE. In rev-vdW-DF2, all of them were too strong. RPBE's error is mostly that of NH₃ and two alkanes, which it binds too weakly or not at all. In rev-vdW-DF2, 7 differences between them of over 0.2 eV (0.61 on average) were 25% off, and 100% had the right sign. So rev-vdW-DF2 missed our pass mark (0.2 eV and 25%, with differences under 50% off and 85% right in sign). Trends between faces are barely tested. No measured case had a halogen, a precursor or a large ligand, or was on Mo or a compound.", "A random 75 early fragments were searched again, about three times as hard and from another seed. In rev-vdW-DF2 that found a state over 0.1 eV lower (3% of a mean formation energy) in 6 of them, by at most 0.8 eV. The larger ones among them had had about 50 to 65 starts on PET-MAD, where later ones have 112."], "first_starts_that_became_something_else_on_PET-MAD": {"SiBrCl* + Br*": 20, "SiBr2* + Cl*": 7, "SiBr* + Br* + Cl*": 3, "SiCl* + 2 Br*": 2, "others": 1}, "formation_energy_eV": {"reaction": "HCl(g) + SiH4(g) + 2 HBr(g) → SiBr2Cl* + 3.5 H2(g)", "rev-vdW-DF2": -3.59, "r²SCAN+rVV10": -3.76, "optB88-vdW": -3.74, "RPBE": -2.63, "range": "1.13 eV, 33% of their mean size (0.17 eV without RPBE)", "signs": "agree"}, "in_rev-vdW-DF2": {"bonded": "Si to 1 Si", "bonds_to_the_slab_Å": {"Si2–Si(s)": [2.34]}, "own_bonds_Å": {"Cl1–Si2": 2.07, "Si2–Br3": 2.25, "Si2–Br4": 2.25}, "bader_charge_e": -0.29, "bader_charges_e": {"Cl1": -0.73, "Si2": 1.72, "Br3": -0.64, "Br4": -0.64}, "work_function_eV": {"clean": 4.63, "with_it": 4.99}, "largest_move_of_a_slab_atom_Å": 0.06, "wavenumbers_cm-1": "11 16 19 63 63 91 122 132 218 412 425 523", "poses_and_their_eV_above_it_on_the_structures_mesh": [["Si to 1 Si", 0.0], ["Si to 2 Si and 1 W; Br to 1 Si (×2)", 0.13], ["Si to 2 Si and 1 W; Br to 1 Si", 0.22], ["Cl to 1 Si; Si to 1 Si and 1 W; Br to 1 Si", 0.23]], "structure_Å": "Cl1 0.00 0.00 3.35; Si2 1.08 1.48 2.39; Br3 3.22 1.30 3.05; Br4 0.29 3.47 3.06; Si(s) 1.03 1.38 0.05"}, "run_times": ["a search for a fragment's poses with the learned potential PET-MAD (88 atoms): 479 s on 16 vCPUs (AMD EPYC).", "relaxations with a learned potential, and not DFT (88 atoms): 11 s on one shared H100.", "rev-vdW-DF2 relaxation of a slab, 6 runs (84 to 88 atoms): 26 to 135 s each on 16 vCPUs (AMD EPYC).", "rev-vdW-DF2 single point on a slab, with a search for lower electronic states, 3 runs (84 to 88 atoms): 16 to 183 s each on 16 vCPUs (AMD EPYC).", "r²SCAN+rVV10 single point on a slab, with a search for lower electronic states, 2 runs (84 to 88 atoms): 82 to 161 s each on 16 vCPUs (AMD EPYC, Intel Xeon).", "optB88-vdW single point on a slab, with a search for lower electronic states, 2 runs (84 to 88 atoms): 29 to 58 s each on 16 vCPUs (AMD EPYC, Intel Xeon).", "RPBE single point on a slab, with a search for lower electronic states, 2 runs (84 to 88 atoms): 19 to 39 s each on 16 vCPUs (AMD EPYC, Intel Xeon).", "rev-vdW-DF2 force constants of an adsorbate by finite differences in the DFT code (88 atoms): 261 s on 16 vCPUs (AMD EPYC)."]}